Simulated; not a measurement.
{"formula": "InSb3Te6", "space_group": "P2_1/m", "property": "spin–orbit splittings at the band edges", "method": {"name": "r²SCAN with spin–orbit coupling", "program": "dft", "known_error": "In our tests on 11 semiconductors with no atom heavier than tellurium, r²SCAN's split-off energies were typically 5% under the measured ones (in Carrier and Wei, arXiv:cond-mat/0403409), while its gaps are usually too narrow, and its spin splittings have had only one test against measurement (Sakano et al., arXiv:1205.3005)."}, "notes": ["The bands, and so the gap, were made self-consistent with spin–orbit coupling, with no atom moved.", "The crystal has an inversion, which with time reversal keeps every level twofold, so no band's spins are split.", "Coordinates of k are in the reciprocal axes of the conventional cell.", "The remaining notes are on the crystal's structure and ground state.", "Without spin–orbit coupling, a narrow gap in r²SCAN+rVV10 of a compound of Sb, Te, Hg or Tl can be too wide as well as too narrow."], "caution": "The crystal's structure or ground state is in some doubt; see the notes after the results.", "structure": {"cell": {"a": 12.768, "b": 4.25, "c": 14.131, "beta": 117.08}, "sites": [["In", "2e", 0.0472, 0.25, 0.4056], ["Sb", "2e", 0.2623, 0.25, 0.7664], ["Sb", "2e", 0.4471, 0.25, 0.3531], ["Sb", "2e", 0.9016, 0.25, 0.0655], ["Te", "2e", 0.1675, 0.25, 0.0917], ["Te", "2e", 0.4877, 0.25, 0.7661], ["Te", "2e", 0.6521, 0.25, 0.5494], ["Te", "2e", 0.6657, 0.25, 0.0717], ["Te", "2e", 0.8355, 0.25, 0.4263], ["Te", "2e", 0.9735, 0.25, 0.743]], "relaxed_in": "r²SCAN+rVV10", "starting_structure": "a calculated one from the Alexandria database"}, "values": {"r²SCAN_gap_without_the_coupling_eV": 0.18, "r²SCAN_gap_with_the_coupling_eV": 0.17, "valence_top_at": "near k = (0, 0.16, 0.5)", "conduction_bottom_at": "zone-boundary point k = (0, 0, 0.5)", "valence_spin_splitting_meV": 0, "valence_spin_splitting_coefficient_α_eV_Å": 0, "conduction_spin_splitting_meV": 0, "conduction_spin_splitting_coefficient_α_eV_Å": 0}, "ground_state": {"method": "r²SCAN+rVV10", "program": "dft", "energy_above_hull_meV_per_atom": 72, "magnetic_order": "none"}, "notes_on_the_results": {"notes": ["Without the coupling, neither edge is a threefold level that lies clear of the other bands, so no split-off energy is given.", "The remaining notes are on the crystal's structure and ground state.", "The ground state's band edges weren't searched for again with spin–orbit coupling, so its gap with that may be too wide."]}, "run_times": {"this_property": ["r²SCAN single point (20 atoms, 18 k-points): 23 s on 4 vCPUs (AMD EPYC).", "r²SCAN single point (20 atoms, 70 k-points): 21 s on 16 vCPUs (AMD EPYC).", "r²SCAN single point with band energies, 3 runs (20 atoms, 40 k-points): from 14 s (bands at 10 k-points) to 40 s (bands at 83 k-points) on 16 vCPUs (AMD EPYC), summing to 74 s.", "r²SCAN+SOC single point with band energies (20 atoms, 32 k-points, with a search for the band edges over many further k-points): 81 s on 16 vCPUs (AMD EPYC).", "Together these used 48 vCPU-minutes."]}}